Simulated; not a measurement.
{"property": "adsorption energy", "adsorbate": "SOCl2", "adsorbate_name": "thionyl chloride", "adsorbate_formula": "Cl2OS", "surface": "amorphous SiO₂ with 4.1 OH per nm²", "series": ["Adsorption of chlorinating gases on amorphous SiO₂ with 4.1 OH per nm², changing the gas", "Adsorption of compounds of S on amorphous SiO₂ with 4.1 OH per nm², changing the ligands", "Adsorption of SOCl2 on hydroxylated SiO₂, changing its form and face", "Adsorption of SOCl2 on the metals, nitrides and oxides that meet in selective deposition, changing the surface"], "definition": "The energy of the slab with one adsorbate, less those of the relaxed clean slab and the free adsorbate, so that a negative one means binding. It has no zero-point, thermal or spin–orbit term.", "method": "Plane-wave PAW DFT, with a dipole correction and Gaussian smearing of 0.01 eV, extrapolated to none. r²SCAN+rVV10 relaxed the slabs at a cutoff of 570 eV with the Γ point. rev-vdW-DF2, RPBE-D3, HSE06-D3 and ωB97M-V are self-consistent single points on those structures, at 510 eV (570 for ωB97M-V). D3 is the dftd3 library's, with zero damping for RPBE and Becke–Johnson damping for HSE06. The free adsorbate is in a box, at Γ. The DFT code's cutoffs are the middle of a smooth edge, and its single points have its search for lower electronic states. The slab's runs have no spin, and that with the adsorbate was tested for a magnetic state.", "slab": "The slab was cut from a glass that the learned potential PET-MAD-S 1.6 quenched from the melt, and that r²SCAN+rVV10 relaxed to zero stress. Its lower part is held, and the cut bonds there are capped with H or OH. That potential chose which silanols to condense, and annealed the top, and r²SCAN+rVV10 then chose among several forms. Its cell has 60 O, 29 Si and 12 H, and one adsorbate on one side, which is 0.69 per nm².", "search": "The learned potential PET-MAD with D3 and another learned potential proposed poses from 208 starts and 48 further moves. DFT took a few steps in 10 trials, and went on to relax 4. The search was for the whole molecule, and didn't look for its reactions, whose products may lie much lower. Starts were put in contact, so a barrier may lie between the gas and a structure here.", "known_errors": "Against 14 measured energies of small molecules on hydroxylated silica, r²SCAN+rVV10 failed our check. It missed them by 0.51 eV on average (95% of their mean), mostly binding too strongly, and changes between like cases by 0.30 eV (326%). The other methods' errors in the energies were 83% in rev-vdW-DF2, 78% in RPBE-D3, 101% in HSE06-D3 and 93% in ωB97M-V. All but one of those cases set a powder against the best site of a small patch of glass, which has deep hollows and strained Si. They leave out additions across a Si–O bond, by a rule made after the first results. On quartz, the one crystal, r²SCAN+rVV10's error was 5%. None of those adsorbates had Cl. In 76 adsorptions of molecules on silicon and, less often, its oxide and nitride, mostly weak ones, the mean differences from our values corrected to CCSD(T) were 8% (0.05 eV) for r²SCAN+rVV10, 10% for rev-vdW-DF2, 12% for ωB97M-V, 15% for RPBE-D3 and 17% for HSE06-D3. In 70 random cases, two searches that were at least as thorough as this one differed by over 0.05 eV in five (by up to 1.2 eV, or about 50%), and in a sixth only one of them found a minimum with the molecule whole. So a lower structure is missed in a few per cent or more. In 25 cases, 1.3 to 2 times the area moved the energy by 0.02 eV on average (1%), and 0.19 at most. In 27 cases on nine crystalline faces, a slab half as thick again moved it by 0.01 eV on average (1%) and 0.08 at most, but on rutile TiO₂(110) the thickness moved it by up to 0.3 eV (12%). ", "notes": ["This is one patch of 1.5 nm² of one glass, whose sites differ from each other and from other patches'. It has strained small rings, and hollows about 5 Å deep.", "The energies here count from a higher, metastable form."], "adsorption_energy_eV": {"r²SCAN+rVV10": -0.7, "rev-vdW-DF2": -0.63, "RPBE-D3": -0.62, "HSE06-D3": -0.82, "ωB97M-V": -0.76}, "agreement": "The 5 functionals agree on the sign. They span 0.20 eV, or 29% of r²SCAN+rVV10's value.", "log10_of_the_desorption_rate_per_s": {"about": "Only an estimate, which takes the binding energy for the barrier. Its prefactor of 1e16 per second is assumed, and could be off by two or three powers of ten. Each 0.1 eV of error in the energy is about another, and r²SCAN+rVV10 mostly binds too strongly, so the true rate is probably higher, and may lie outside the range. A reaction may come first.", "150 °C": {"r²SCAN+rVV10": 8, "range_over_the_functionals": [6, 9]}, "300 °C": {"r²SCAN+rVV10": 10, "range_over_the_functionals": [9, 11]}}, "in_r²SCAN+rVV10": {"geometry": {"about": "A bond here is a distance within 0.4 Å of the sum of two covalent radii, or 0.3 Å with H.", "binding": "No atom of it is within bonding distance of the surface. It accepts 1 hydrogen bond.", "hydrogen_bonds_ang": [{"surface O–H···O": 1.89}], "height_of_its_lowest_Cl_over_the_outermost_O_ang": -1.24, "its_most_changed_bonds_free_and_adsorbed_ang": {"S–Cl": [[2.094, 2.072], [2.093, 2.075]], "S–O": [[1.437, 1.451]]}, "largest_move_in_the_slab_but_for_H_ang": {"O": 0.18}, "shortest_distance_to_its_periodic_images_ang": 9.48}, "parts_of_the_energy_eV": {"straining_the_slab": 0.05, "straining_the_adsorbate": 0.01, "joining_the_two_in_those_shapes": -0.76}, "rVV10's_term_within_the_whole_eV": -0.32, "bader_charges_e": {"net_on_the_adsorbate's_atoms": 0.01, "at_its_closest_bonds_before_and_after": {"surface H (which had bonds to 1 O)": [0.62, 0.65], "adsorbate O (which had bonds to 1 S)": [-1.23, -1.28]}}, "dipole_of_the_free_adsorbate_debye": 1.26, "shift_of_the_vacuum_level_on_adsorption_eV": 0.18, "vibrations": {"about": "Harmonic and unscaled. The slab is fixed. Modes against the surface are rough, and those under 100 cm⁻¹ aren't listed.", "free_per_cm": [1265, 490, 441, 338, 281, 184], "adsorbed_per_cm": [1211, 493, 454, 357, 289, 196], "change_of_zero_point_energy_on_adsorption_eV": 0.02}, "other_relaxed_structures": [{"binding": "No atom of it is within bonding distance of the surface, and it has no ordinary hydrogen bond.", "energy_from_the_same_zero_eV": -0.63}, {"binding": "No atom of it is within bonding distance of the surface. It accepts 2 hydrogen bonds.", "energy_from_the_same_zero_eV": -0.59}], "structure": {"about": "In Å, from the slab's nearest atom, with z along the outward normal.", "cell_ang": [[12.048, 0.0, 0.0], [-0.184, 12.041, 0.0], [0.0, 0.0, 32.0]], "adsorbate": ["S 2.06 -2.43 -0.53", "O 1.29 -1.38 0.12", "Cl 2.67 -3.75 0.95", "Cl 3.92 -1.60 -0.97"], "nearest_atoms_of_the_slab": ["H 0.00 0.00 0.00", "O -0.75 0.61 -0.09", "H -0.86 -3.34 0.59", "O -0.60 -3.91 -0.14", "O 2.12 -2.78 -3.71", "O 1.86 -0.13 -3.27", "O 6.43 -3.98 -0.96", "O 3.13 -5.09 -2.64", "O 7.29 -1.93 -2.39", "O 7.45 -1.92 0.27", "O 4.94 -6.06 -0.98", "O -1.12 -2.87 -2.51", "Si 2.19 -4.41 -3.78", "Si 7.56 -2.83 -1.03"]}}, "orbital_levels_from_the_vacuum_eV": {"about": "A thin slab's edges differ from a thick crystal's, and may be those of either face. An empty level within 1.2 eV of the vacuum is left out.", "r²SCAN+rVV10": {"clean_slab_over_the_whole_zone": {"highest_filled": -8.15, "lowest_empty": -1.94}, "free_adsorbate": {"highest_filled": -7.91, "lowest_empty": -3.48}, "with_the_adsorbate_on_the_mesh": {"highest_filled": -8.18, "lowest_empty": -3.67, "shares_of_those_on_the_adsorbate": [0.88, 0.95]}}, "HSE06": {"clean_slab_over_the_whole_zone": {"highest_filled": -9.09, "lowest_empty": -1.75}, "free_adsorbate": {"highest_filled": -8.53, "lowest_empty": -3.15}, "with_the_adsorbate_on_the_mesh": {"highest_filled": -8.79, "lowest_empty": -3.27, "shares_of_those_on_the_adsorbate": [0.95, 0.95]}}}, "runs_below": "They are those on the slab with its adsorbate, and any that ran out of memory. The references' had like inputs, and are left out with their warnings. The first steps were stopped after six on purpose, which the DFT code can call a failure.", "run_times": ["relaxations with a learned potential, and not DFT (105 atoms): 35 s on one shared H100.", "search for poses with the learned potential PET-MAD-S 1.6.0 and D3 (105 atoms): 969 s on 16 vCPUs (Intel Xeon).", "r²SCAN+rVV10 first steps from several poses in the DFT code, 3 runs (105 atoms): 131 to 342 s each on 8 vCPUs (AMD EPYC).", "r²SCAN+rVV10 relaxation, 3 runs (105 atoms): 99 to 233 s each on 8 vCPUs (AMD EPYC, Intel Xeon).", "r²SCAN+rVV10 forces at displaced structures, for vibrations, in the DFT code (105 atoms): 533 s on 8 vCPUs (AMD EPYC).", "r²SCAN+rVV10 single point, 4 runs (105 atoms): 88 to 124 s each on 8 vCPUs (AMD EPYC).", "rev-vdW-DF2 and RPBE single points (105 atoms): 30 s on 8 vCPUs (AMD EPYC).", "HSE06 single point (105 atoms): 20 s on one H200.", "ωB97M-V single point (105 atoms): 33 s on one H200."]}